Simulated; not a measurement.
{"formula": "Y5Si2Te2", "space_group": "Cmce", "property": "electric field gradients and quadrupole couplings", "method": {"name": "r²SCAN+rVV10", "program": "dft", "known_error": "In our tests on 74 crystals, none a known magnet or with a U, 83 quadrupole couplings lay typically 10% from the measured ones, but small ones can be far off, and in four salts with nearly degenerate d orbitals Fe's Mössbauer splittings were mostly 1.6 to 3 times too large."}, "notes": ["The gradients are for atoms at rest. Vzz is the tensor's principal value of largest size. A site's number counts its element's sites in the structure's order.", "Spin–orbit coupling is left out, which can move the gradients at and beside Te. In our tests it moved some heavy elements' by next to nothing, and Bi's in Bi₂Se₃ by over half.", "The gradients are those of the magnetic state, whose order, uneven filling of the orbitals or slight distortion can give a site a gradient or an asymmetry that the structure's symmetry forbids. Where it makes a site's atoms differ, the largest is given.", "The remaining notes are on the crystal's structure and ground state.", "r²SCAN+rVV10 can give a metal moments that are too large, or that the real one lacks, and can choose the wrong order."], "caution": "Some of these results are doubtful; see the notes after them.", "structure": {"cell": {"a": 15.144, "b": 7.802, "c": 7.782}, "sites": [["Y", "4a", 0, 0, 0], ["Y", "16g", 0.1244, 0.1651, 0.3337], ["Si", "8f", 0, 0.1319, 0.6309], ["Te", "8d", 0.206, 0, 0]], "relaxed_in": "r²SCAN+rVV10", "starting_structure": "a calculated one from the Alexandria database"}, "values": {"sites": {"Y1": {"Vzz_1e21_V_per_m2": 9.95, "asymmetry": 0.1}, "Y2": {"Vzz_1e21_V_per_m2": 1.73, "asymmetry": 0.93}, "Si": {"Vzz_1e21_V_per_m2": 2.45, "asymmetry": 0.08, "Vzz_axis": "towards a neighbouring Si"}, "Te": {"Vzz_1e21_V_per_m2": -1.85, "asymmetry": 0.73}}}, "ground_state": {"method": "r²SCAN+rVV10", "program": "dft", "energy_above_hull_meV_per_atom": 38, "magnetic_order": "ferromagnetic"}, "notes_on_the_results": {"notes": ["Among the atoms of Si, Vzz lies along 2 different directions.", "By Löwdin's projections, Si's p orbital along the axis of Vzz holds 0.96 electrons, and the two across it 1.13 each on average. These counts move charge from anions to cations, so they compare only between sites with like neighbours, and to about 0.03 electron. In our tests an imbalance of under 0.2 electron followed the gradient poorly.", "At Y1, Y2 and Te, a coarser mesh of k-points may change the gradient by up to a quarter, or by 0.04 × 10²¹ V/m² where it is small.", "Where the asymmetry is near 1, Vzz's sign and axis say little."]}, "run_times": {"this_property": ["r²SCAN+rVV10 single point with electric field gradients, 2 runs (18 atoms, spin-polarised): 61 s (200 k-points) and 94 s (448 k-points) on 16 vCPUs (AMD EPYC).", "r²SCAN+rVV10 single point, 2 runs (18 atoms, 240 k-points, spin-polarised): 97 s to 2.2 min each on 16 vCPUs (AMD EPYC).", "Together these used 1.7 vCPU-hours."]}}